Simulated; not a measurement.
{"formula": "Ca2MgF6", "space_group": "P4_2/mnm", "property": "Bader charges", "method": {"name": "r²SCAN, with Bader's analysis of the density", "program": "our DFT code", "known_error": "In our tests on over 100 crystals, our DFT code's and VASP's mean charges of an element differed by 0.01 e in the median, and by about 0.3 e at most, in perchlorates, where our DFT code's match a calculation with all the electrons."}, "notes": ["A Bader charge is not an oxidation state: in a salt it's usually smaller, and in an alloy it also counts how the atoms share the space.", "Our own script averages the atoms' charges, and gives any maximum of the density on a bond between two like atoms of a non-metal or metalloid to those atoms.", "The remaining notes are on the crystal's structure and ground state.", "The gap of a halide in r²SCAN is typically 25 to 35% too narrow, by our tests."], "structure": {"cell": {"a": 4.995, "c": 10.111}, "sites": [["Ca", "4e", 0, 0, 0.334], ["Mg", "2a", 0, 0, 0], ["F", "4f", 0.2846, 0.2846, 0], ["F", "8j", 0.315, 0.315, 0.349]], "relaxed_in": "r²SCAN", "starting_structure": "a calculated one from the Alexandria database"}, "values": {"mean_charges_e": {"Ca": 1.68, "Mg": 1.8, "F": -0.86}, "mean_basin_volumes_Å3": {"Ca": 11.8, "Mg": 4.6, "F": 16.3}}, "ground_state": {"method": "r²SCAN", "program": "our DFT code", "energy_above_hull_meV_per_atom": 70, "magnetic_order": "none"}, "run_times": {"this_property": ["Our DFT code, r²SCAN single point with Bader charges (18 atoms, 144 k-points): 20 s on 4 vCPUs (AMD EPYC)."]}}